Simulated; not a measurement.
{"series": "surface segregation, as the crystal changes (dopant: C; its sublattice: anion sites; face: (10-10); cover: none)", "what_changes": "the crystal", "about": "These values are gathered from the members' own records, and the series may have further members that aren't given here. A pair of members is compared in the methods that have both. The methods disagree on it if two put it in opposite orders, each by more than any stated margin, and it's otherwise too close to tell if one is within that margin. Signs are counted likewise. A percentage is null where the mean size is within the margin. Agreement between methods doesn't show that they're right.", "quantities": [{"quantity": "the segregation energy from a deep layer to the lowest site in the outermost layer of the atoms that it replaces, with any cover left in place, in eV", "methods_and_checks": ["Plane-wave PAW DFT on slabs in the DFT code, with no zero-point terms. The structures were relaxed with r²SCAN+rVV10, and any other method is a single point on those. This sort of step missed our check against measurements. Against 6 measured segregation enthalpies on Si(001) and Ge(001), r²SCAN+rVV10 was off by 0.29 eV on average (53% of their mean size), and too low in 4. On the same structures the error was 0.30 eV (53%) in HSE06-D3(BJ), 0.26 eV (47%) in rev-vdW-DF2, 0.28 eV (51%) in RPBE. Of 9 differences over 0.3 eV between those cases, r²SCAN+rVV10 had the right sign in 8, and was off by 0.39 eV (72%) on average. The references are all one laboratory's, from growth that may not have reached equilibrium, and no compound was checked. RPBE has no dispersion term, so can put a state that dispersion binds, as it does a large adsorbed molecule, far too high. The methods' agreement is therefore also counted without it. "], "members": [{"member": "AlN", "r²SCAN+rVV10": -0.85, "HSE06-D3(BJ)": -0.99, "rev-vdW-DF2": -0.68, "RPBE": -0.65}, {"member": "GaN", "r²SCAN+rVV10": -0.79, "HSE06-D3(BJ)": -0.96, "rev-vdW-DF2": -0.55, "RPBE": -0.54}, {"member": "InN", "r²SCAN+rVV10": -0.68, "HSE06-D3(BJ)": -0.84, "rev-vdW-DF2": -0.43, "RPBE": -0.42}], "agreement": {"margin": 0.03, "all methods but RPBE": {"on_each_member's_sign": {"agree": 3, "disagree": 0}, "on_each_pair's_order": {"agree": 2, "disagree": 0, "too_close_to_tell": 1}}, "all methods": {"on_each_member's_sign": {"agree": 3, "disagree": 0}, "on_each_pair's_order": {"agree": 2, "disagree": 0, "too_close_to_tell": 1}}, "HSE06-D3(BJ) against r²SCAN+rVV10": {"on_each_member's_sign": {"agree": 3, "disagree": 0}, "on_each_pair's_order": {"agree": 2, "disagree": 0, "too_close_to_tell": 1}, "mean_difference": -0.157, "mean_absolute_difference_as_percent_of_the_mean_size": 20.3, "mean_absolute_difference_in_changes_between_members_as_percent_of_their_mean_size": 17.6}, "rev-vdW-DF2 against r²SCAN+rVV10": {"on_each_member's_sign": {"agree": 3, "disagree": 0}, "on_each_pair's_order": {"agree": 3, "disagree": 0}, "mean_difference": 0.22, "mean_absolute_difference_as_percent_of_the_mean_size": 28.4, "mean_absolute_difference_in_changes_between_members_as_percent_of_their_mean_size": 47.1}, "RPBE against r²SCAN+rVV10": {"on_each_member's_sign": {"agree": 3, "disagree": 0}, "on_each_pair's_order": {"agree": 3, "disagree": 0}, "mean_difference": 0.237, "mean_absolute_difference_as_percent_of_the_mean_size": 30.6, "mean_absolute_difference_in_changes_between_members_as_percent_of_their_mean_size": 35.3}}}, {"quantity": "the segregation energy from a deep layer to the lowest site in the second outermost layer of the atoms that it replaces, with any cover left in place, in eV", "methods_and_checks": ["Plane-wave PAW DFT on slabs in the DFT code, with no zero-point terms. The structures were relaxed with r²SCAN+rVV10, and any other method is a single point on those. This sort of step missed our check against measurements. Against 6 measured segregation enthalpies on Si(001) and Ge(001), r²SCAN+rVV10 was off by 0.29 eV on average (53% of their mean size), and too low in 4. On the same structures the error was 0.30 eV (53%) in HSE06-D3(BJ), 0.26 eV (47%) in rev-vdW-DF2, 0.28 eV (51%) in RPBE. Of 9 differences over 0.3 eV between those cases, r²SCAN+rVV10 had the right sign in 8, and was off by 0.39 eV (72%) on average. The references are all one laboratory's, from growth that may not have reached equilibrium, and no compound was checked. RPBE has no dispersion term, so can put a state that dispersion binds, as it does a large adsorbed molecule, far too high. The methods' agreement is therefore also counted without it. "], "members": [{"member": "AlN", "r²SCAN+rVV10": -0.49, "HSE06-D3(BJ)": -0.44, "rev-vdW-DF2": -0.52, "RPBE": -0.49}, {"member": "GaN", "r²SCAN+rVV10": -0.56, "HSE06-D3(BJ)": -0.48, "rev-vdW-DF2": -0.57, "RPBE": -0.55}, {"member": "InN", "r²SCAN+rVV10": -0.44, "HSE06-D3(BJ)": -0.45, "rev-vdW-DF2": -0.41, "RPBE": -0.39}], "agreement": {"margin": 0.03, "all methods but RPBE": {"on_each_member's_sign": {"agree": 3, "disagree": 0}, "on_each_pair's_order": {"agree": 1, "disagree": 0, "too_close_to_tell": 2}}, "all methods": {"on_each_member's_sign": {"agree": 3, "disagree": 0}, "on_each_pair's_order": {"agree": 1, "disagree": 0, "too_close_to_tell": 2}}, "HSE06-D3(BJ) against r²SCAN+rVV10": {"on_each_member's_sign": {"agree": 3, "disagree": 0}, "on_each_pair's_order": {"agree": 1, "disagree": 0, "too_close_to_tell": 2}, "mean_difference": 0.04, "mean_absolute_difference_as_percent_of_the_mean_size": 9.4, "mean_absolute_difference_in_changes_between_members_as_percent_of_their_mean_size": 75.0}, "rev-vdW-DF2 against r²SCAN+rVV10": {"on_each_member's_sign": {"agree": 3, "disagree": 0}, "on_each_pair's_order": {"agree": 3, "disagree": 0}, "mean_difference": -0.00333, "mean_absolute_difference_as_percent_of_the_mean_size": 4.7, "mean_absolute_difference_in_changes_between_members_as_percent_of_their_mean_size": 50.0}, "RPBE against r²SCAN+rVV10": {"on_each_member's_sign": {"agree": 3, "disagree": 0}, "on_each_pair's_order": {"agree": 3, "disagree": 0}, "mean_difference": 0.02, "mean_absolute_difference_as_percent_of_the_mean_size": 4.0, "mean_absolute_difference_in_changes_between_members_as_percent_of_their_mean_size": 41.7}}}]}